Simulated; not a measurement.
{"material": "amorphous SiO₂/largely crystalline HfO₂ with an oxide layer of 75% Ce and 25% Gd", "family": "dipole layers between amorphous silica and largely crystalline hafnia", "design": {"dopant": "Ce", "codopant": "Gd", "share": 25}, "added_cations_1e14_per_cm2": {"Ce": 5.44, "Gd": 1.81}, "method": "Learned potentials made this structure. NEP89 quenched the two films, and PET-MAD relaxed them, and then, with every mass set to 25 u, melted the middle of the stack at 5000 K, held it at 3200 K for 4.5 ps, cooled it to 1400 K in 9 ps and then to 100 K, and relaxed it. r²SCAN in VASP at 420 eV (PAW, Γ point, dipole correction) then relaxed it for up to 12 steps, towards 0.12 eV/Å. Atoms tagged 0 stayed where the potentials put them, and those tagged 2 moved as one body. A threshold shift is the vacuum step of a blank, which is the same stack with a layer of HfO₂, less this stack's. The learned potential is poor for open 4f shells, so it melted Y in place of Gd, and only the DFT relaxation tells the two apart. There Gd is trivalent, with its 4f electrons held in the core, so their levels are left out of the gap. Our DFT code has no PAW file of Eu, Gd or Yb with 4f in the core, so VASP calculated these cells. The undoped ones are our DFT code's.", "check_against_measurements": "This method missed its check: for six elements, differences between mean shifts were 0.32 V off, where 0.25 was allowed and predicting no change gives 0.44. That supports a large change's direction, and not its size. The other quantities are unchecked. No measured shift was compared for Ce. Measured with Gd alone, in other stacks: about −0.35 V from a cap of unknown dose, though +0.11 V without the gate's silicon overlayer (Caraveo-Frescas et al., Applied Physics Letters, 2012).", "limits": "There is no silicon channel, gate metal or fixed charge, and the layer was put at the interface by hand. The potentials have no explicit long-range electrostatics. PET-MAD's energies favour large dipoles more than r²SCAN's do, so it probably exaggerates differences between layers. The slab's free faces can set its gap. The melt's height is fixed by an assumed volume for each oxide, which the added thickness mostly repeats.", "note": "This is one small glass. Its step scatters from glass to glass by 0.6 to 1.2 V, depending on the layer, so only the mean of many is a prediction. A state's shares are of its weight inside VASP's PAW spheres, and another division would give other shares.", "zero_of_the_shifts": "The blank only adds HfO₂ to HfO₂, which should shift nothing, yet its vacuum step lies 0.26 ± 0.05 V from that of the stack with no layer, for an unknown cause. So the zero of these shifts is unsure by about that much, and those from the blank were mostly more negative than the measured ones.", "threshold_shift_of_all_cells_V": {"mean": -0.508, "standard_error": 0.065, "cells": 121, "mean_from_the_stack_with_no_layer": -0.233}, "r2SCAN": {"vacuum_step_hafnia_less_silica_eV": -1.695, "slab_gap_eV": 1.167, "highest_filled_state_shares": {"O": 0.91, "Si": 0.0, "Hf": 0.01, "Ce": 0.07, "Gd": 0.0}, "lowest_empty_state_shares": {"O": 0.03, "Si": 0.0, "Hf": 0.0, "Ce": 0.97, "Gd": 0.0}, "threshold_shift_V": 0.018, "largest_force_left_eV_per_angstrom": 0.282, "dopants": {"Ce": {"effective_coordination_number": 4.96, "oxygen_bond_angstrom": 2.227, "share_of_its_oxygens_on_Si": 0.52, "share_of_its_oxygens_on_Hf": 0.59}, "Gd": {"effective_coordination_number": 6.33, "oxygen_bond_angstrom": 2.326, "share_of_its_oxygens_on_Si": 0.17, "share_of_its_oxygens_on_Hf": 0.83}}, "Si_O_Si_bridges": 38, "oxygens_on_one_Si": 20, "O_O_bonds": 0}, "structure_from_the_learned_potentials": {"cell_angstrom": [10.5, 10.5, 30.0], "elements": "O O O O Si O O Si Si Si O O Si O O O O Si Si O O O O O Si Si O Si O O O O O Si Si Si O Si Si Si Si O O O O O O Si O O O O O O O O O O Si Si Si O O Si O O Si O O O Si O O O Hf O O Hf O O O Hf O O Hf O Hf Hf O O O O Hf Hf Hf O O O Hf Hf O O O O O O O Hf Hf Hf Hf O O Hf Hf O O O O Hf O O Hf Hf O Hf O Hf O O O Hf O O O O O O Hf O O O O O O O Ce O O Ce Ce O Ce O O O O O O Gd Gd Ce O O Ce O O", "tags": "01001011111001110110111010011010100000000111001001101010000100000110111021211212122221222112111221122222221111111222111112112112121212122222121111111111111111111111111", "positions_angstrom": [[6.782, 2.084, 7.686], [9.644, 8.398, 10.958], [2.41, 1.189, 8.484], [6.141, 0.869, 5.447], [9.988, 6.128, 15.222], [6.708, 7.78, 6.715], [5.487, 7.404, 12.426], [0.727, 2.623, 11.538], [10.407, 5.308, 9.992], [6.491, 8.618, 11.994], [3.869, 3.526, 10.04], [4.824, 8.987, 5.568], [7.979, 6.825, 7.133], [8.607, 3.622, 17.148], [4.874, 5.941, 10.192], [10.495, 3.793, 10.644], [10.348, 5.186, 8.368], [2.225, 0.515, 9.92], [8.554, 7.529, 10.095], [9.706, 1.882, 8.089], [3.462, 0.981, 10.805], [5.686, 10.043, 11.869], [8.924, 5.926, 10.45], [5.014, 4.557, 7.884], [6.038, 1.131, 11.641], [10.426, 5.354, 6.753], [1.465, 5.712, 6.301], [3.644, 2.545, 11.297], [2.052, 9.43, 9.606], [2.702, 5.34, 8.579], [6.682, 5.041, 11.982], [10.083, 3.88, 6.196], [10.152, 2.361, 12.711], [9.359, 0.531, 8.923], [7.016, 2.098, 6.074], [4.957, 0.007, 6.175], [5.346, 5.989, 5.625], [6.513, 0.741, 8.543], [1.21, 9.049, 8.207], [5.143, 7.518, 6.235], [9.977, 2.309, 6.542], [7.085, 8.041, 10.566], [0.556, 3.969, 18.337], [7.73, 8.974, 12.961], [9.336, 6.486, 6.258], [7.905, 10.429, 8.562], [6.134, 1.26, 10.019], [2.366, 6.455, 7.452], [0.948, 1.643, 6.208], [4.112, 5.147, 12.577], [7.39, 1.597, 12.419], [7.331, 5.355, 7.322], [5.265, 8.489, 16.627], [8.602, 1.874, 5.734], [4.966, 2.267, 12.189], [1.222, 7.476, 7.997], [6.362, 3.542, 5.673], [3.753, 7.246, 7.098], [2.174, 0.802, 6.888], [5.294, 5.889, 11.794], [5.979, 4.816, 6.603], [10.334, 9.829, 8.482], [5.356, 10.391, 7.772], [4.13, 4.898, 9.2], [1.809, 9.721, 6.859], [0.968, 6.214, 10.785], [3.766, 2.366, 17.135], [3.577, 0.885, 6.067], [9.119, 0.778, 10.486], [2.94, 3.721, 16.792], [3.838, 7.896, 17.047], [8.545, 7.534, 8.453], [7.626, 5.575, 22.727], [9.492, 4.033, 20.422], [2.374, 6.694, 23.024], [2.452, 7.003, 20.902], [7.576, 7.084, 18.807], [9.376, 1.442, 23.025], [5.818, 1.999, 20.749], [7.624, 8.101, 22.535], [7.126, 4.473, 19.519], [4.124, 4.11, 24.124], [4.116, 2.853, 22.54], [5.874, 8.066, 24.486], [2.374, 1.445, 23.025], [5.931, 9.48, 20.538], [5.876, 6.692, 23.018], [4.123, 9.359, 24.122], [2.377, 5.26, 24.553], [2.954, 1.072, 16.625], [10.404, 1.252, 15.892], [0.621, 8.1, 22.537], [7.669, 8.317, 20.388], [10.403, 3.093, 16.6], [3.976, 8.468, 20.402], [5.877, 5.258, 24.547], [0.622, 2.851, 22.542], [5.81, 6.949, 20.835], [6.636, 3.93, 16.212], [5.875, 1.443, 23.023], [9.375, 2.815, 24.495], [2.372, 8.067, 24.493], [5.874, 0.007, 24.55], [2.375, 0.009, 24.551], [4.124, 0.328, 22.731], [7.624, 2.85, 22.539], [9.515, 9.341, 20.389], [7.817, 2.886, 20.46], [3.862, 2.992, 20.482], [0.644, 2.857, 20.308], [2.184, 10.488, 18.205], [8.834, 6.28, 16.357], [4.365, 4.554, 19.26], [0.624, 9.356, 24.122], [7.625, 9.355, 24.12], [9.375, 0.005, 24.552], [9.559, 5.867, 13.632], [0.227, 9.684, 13.553], [2.021, 9.352, 20.019], [9.426, 0.261, 19.02], [9.295, 6.892, 20.886], [7.625, 0.326, 22.733], [10.419, 9.652, 15.669], [5.827, 5.881, 19.056], [9.374, 8.064, 24.49], [0.628, 7.91, 20.409], [2.174, 4.188, 20.36], [7.626, 4.109, 24.12], [6.248, 5.66, 17.098], [9.374, 5.258, 24.549], [4.09, 9.927, 18.916], [0.625, 4.107, 24.126], [2.354, 1.707, 20.968], [5.874, 2.818, 24.491], [3.312, 6.475, 16.434], [0.625, 0.324, 22.732], [0.627, 5.573, 22.733], [2.373, 2.817, 24.497], [9.377, 6.692, 23.02], [4.116, 8.103, 22.537], [9.439, 1.517, 20.867], [4.124, 5.577, 22.732], [4.106, 7.29, 18.674], [5.412, 2.397, 16.909], [0.199, 9.706, 17.766], [0.638, 1.441, 18.8], [3.296, 5.125, 14.545], [0.418, 4.789, 15.592], [8.562, 9.452, 15.74], [5.905, 0.465, 18.833], [9.143, 0.095, 12.453], [7.82, 3.702, 14.598], [2.345, 5.373, 18.422], [0.605, 6.675, 18.812], [3.731, 1.958, 18.758], [7.684, 9.589, 18.545], [2.119, 6.635, 13.5], [5.114, 4.392, 14.985], [2.566, 8.888, 17.029], [9.174, 5.43, 18.705], [7.365, 7.949, 16.694], [0.543, 7.432, 12.58], [0.983, 1.244, 10.678], [0.224, 7.584, 15.17], [8.326, 3.991, 12.698], [2.25, 2.998, 12.065], [7.84, 1.618, 18.88]]}, "structure_after_r2SCAN": {"cell_angstrom": [10.5, 10.5, 30.0], "elements": "O O O O Si O O Si Si Si O O Si O O O O Si Si O O O O O Si Si O Si O O O O O Si Si Si O Si Si Si Si O O O O O O Si O O O O O O O O O O Si Si Si O O Si O O Si O O O Si O O O Hf O O Hf O O O Hf O O Hf O Hf Hf O O O O Hf Hf Hf O O O Hf Hf O O O O O O O Hf Hf Hf Hf O O Hf Hf O O O O Hf O O Hf Hf O Hf O Hf O O O Hf O O O O O O Hf O O O O O O O Ce O O Ce Ce O Ce O O O O O O Gd Gd Ce O O Ce O O", "tags": "01001011111001110110111010011010100000000111001001101010000100000110111021211212122221222112111221122222221111111222111112112112121212122222121111111111111111111111111", "positions_angstrom": [[6.782, 2.084, 7.686], [9.625, 8.42, 10.921], [2.41, 1.189, 8.484], [6.141, 0.869, 5.447], [9.848, 5.584, 15.035], [6.708, 7.78, 6.715], [5.481, 7.314, 12.423], [0.753, 2.558, 11.537], [10.45, 5.257, 9.97], [6.465, 8.528, 11.956], [3.901, 3.515, 10.037], [4.824, 8.987, 5.568], [7.979, 6.825, 7.133], [8.423, 2.965, 16.77], [4.817, 5.978, 10.178], [10.53, 3.737, 10.633], [10.348, 5.186, 8.368], [2.274, 0.488, 9.909], [8.566, 7.507, 10.081], [9.706, 1.882, 8.089], [3.511, 0.972, 10.785], [5.626, 9.927, 11.814], [9.008, 5.928, 10.488], [5.014, 4.557, 7.884], [6.026, 1.001, 11.629], [10.426, 5.354, 6.753], [1.465, 5.712, 6.301], [3.71, 2.53, 11.29], [2.092, 9.412, 9.581], [2.702, 5.34, 8.579], [6.686, 4.998, 11.792], [10.083, 3.88, 6.196], [10.194, 2.27, 12.711], [9.359, 0.531, 8.923], [7.016, 2.098, 6.074], [4.957, 0.007, 6.175], [5.346, 5.989, 5.625], [6.513, 0.741, 8.543], [1.21, 9.049, 8.207], [5.143, 7.518, 6.235], [9.977, 2.309, 6.542], [7.075, 7.951, 10.544], [0.265, 3.553, 18.084], [7.714, 8.886, 12.909], [9.336, 6.486, 6.258], [7.905, 10.429, 8.562], [6.141, 1.234, 10.023], [2.366, 6.455, 7.452], [0.948, 1.643, 6.208], [4.181, 4.997, 12.549], [7.413, 1.353, 12.393], [7.331, 5.355, 7.322], [4.947, 7.955, 16.254], [8.602, 1.874, 5.734], [5.026, 2.198, 12.18], [1.222, 7.476, 7.997], [6.362, 3.542, 5.673], [3.753, 7.246, 7.098], [2.174, 0.802, 6.888], [5.284, 5.821, 11.751], [5.979, 4.816, 6.603], [10.334, 9.829, 8.482], [5.356, 10.391, 7.772], [4.13, 4.898, 9.2], [1.809, 9.721, 6.859], [1.061, 6.151, 10.684], [3.445, 1.785, 16.746], [3.577, 0.885, 6.067], [9.164, 0.801, 10.488], [2.563, 3.122, 16.475], [3.508, 7.394, 16.69], [8.545, 7.534, 8.453], [7.243, 4.956, 22.259], [9.104, 3.445, 20.065], [1.991, 6.075, 22.556], [2.069, 6.415, 20.422], [7.173, 6.548, 18.394], [8.993, 0.824, 22.557], [5.448, 1.414, 20.293], [7.241, 7.482, 22.067], [6.765, 3.907, 19.094], [3.741, 3.492, 23.656], [3.733, 2.235, 22.073], [5.491, 7.448, 24.019], [1.991, 0.827, 22.557], [5.581, 8.89, 20.137], [5.493, 6.074, 22.551], [3.74, 8.741, 23.654], [1.994, 4.641, 24.086], [2.655, 0.475, 16.231], [10.215, 0.667, 15.538], [0.238, 7.482, 22.07], [7.316, 7.764, 19.967], [10.255, 2.451, 16.388], [3.646, 7.894, 20.007], [5.494, 4.64, 24.08], [0.239, 2.233, 22.075], [5.435, 6.34, 20.408], [6.372, 3.301, 15.884], [5.492, 0.824, 22.556], [8.992, 2.197, 24.028], [1.989, 7.449, 24.025], [5.491, -0.612, 24.082], [1.992, -0.61, 24.084], [3.741, -0.29, 22.264], [7.241, 2.232, 22.072], [9.138, 8.808, 20.007], [7.44, 2.323, 20.015], [3.495, 2.413, 20.055], [0.285, 2.357, 19.904], [1.922, 10.021, 17.927], [8.636, 5.744, 16.102], [4.03, 3.977, 18.861], [0.241, 8.737, 23.655], [7.242, 8.737, 23.653], [8.992, -0.613, 24.084], [9.438, 5.432, 13.432], [0.227, 9.226, 13.459], [1.75, 8.834, 19.719], [9.057, -0.266, 18.628], [8.949, 6.333, 20.416], [7.242, -0.293, 22.266], [10.364, 9.072, 15.525], [5.487, 5.313, 18.62], [8.991, 7.446, 24.022], [0.273, 7.449, 19.951], [1.855, 3.618, 20.043], [7.243, 3.49, 23.652], [5.984, 5.039, 16.68], [8.991, 4.64, 24.082], [3.771, 9.355, 18.537], [0.242, 3.489, 23.659], [1.959, 1.109, 20.496], [5.49, 2.2, 24.024], [3.004, 5.94, 16.127], [0.242, -0.294, 22.264], [0.244, 4.954, 22.266], [1.99, 2.199, 24.029], [8.994, 6.073, 22.553], [3.733, 7.484, 22.07], [9.08, 0.933, 20.405], [3.741, 4.958, 22.265], [3.795, 6.754, 18.292], [5.112, 1.761, 16.674], [-0.004, 9.164, 17.627], [0.213, 1.065, 18.263], [3.004, 4.529, 14.3], [0.237, 4.24, 15.407], [8.506, 8.908, 15.634], [5.57, -0.085, 18.414], [9.219, -0.069, 12.417], [7.5, 3.458, 14.282], [2.015, 4.901, 18.136], [0.279, 6.232, 18.374], [3.295, 1.358, 18.366], [7.35, 9.049, 18.187], [1.935, 6.124, 13.391], [4.742, 3.522, 14.773], [2.236, 8.405, 16.682], [8.857, 4.91, 18.338], [7.101, 7.41, 16.272], [0.409, 7.127, 12.528], [1.037, 1.186, 10.7], [0.089, 7.046, 15.017], [8.234, 3.746, 12.44], [2.288, 2.956, 12.078], [7.469, 1.073, 18.437]]}, "run_times": ["melt and quench of 2 cells with the learned potential PET-MAD, 64 runs (167 atoms): 2,707 to 6,148 s each on 4 vCPUs (AMD EPYC, Intel Xeon).", "r²SCAN relaxation in VASP, 127 runs (167 atoms): 1,610 to 22,745 s each on 16 vCPUs (AMD EPYC, Intel Xeon).", "HSE06 single point in VASP, 4 runs (167 atoms): 1,684 to 2,945 s each on 16 vCPUs (AMD EPYC, Intel Xeon).", "r²SCAN relaxation in VASP, with no result as it passed its time limit: 24,004 s on 16 vCPUs (Intel Xeon)."]}